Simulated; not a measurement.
{"formula": "La3EuZr4O14", "space_group": "R-3m", "property": "band gap", "method": {"name": "HSE06, without phonons or spin–orbit coupling", "program": "dft", "known_error": "We have no test on trivalent europium, whose empty 4f level may set the gap, and in our tests on three chalcogenides of divalent europium, whose gaps start from 4f levels, HSE06 was 1 to 1.5 eV narrower than the measured gap."}, "notes": ["The least direct gap is taken within one spin.", "HSE06 with spin–orbit coupling isn't set up here for magnets.", "Spin–orbit coupling, which is left out, splits a partly filled f shell, and may change this gap markedly.", "Coordinates of k are in the reciprocal axes of the conventional cell.", "The remaining notes are on the crystal's structure and ground state.", "r²SCAN puts Eu's filled 4f levels too high, which narrows the gap of a compound of divalent Eu or closes it, and its volume can be 5% too small. It also binds trivalent Eu too weakly, by about 0.6 eV for each Eu atom beyond its usual error, in our test against measurement.", "r²SCAN can choose the wrong magnetic order, or give one to a crystal that really has none."], "caution": "The crystal's structure or ground state is in some doubt; see the notes after the results.", "values": {"band_gap_eV": 3.02, "gap_type": "indirect", "valence_top_at": "zone-boundary point k = (0, 0.5, 1)", "conduction_bottom_at": "zone-boundary point k = (0, 0, 1.5)", "least_direct_gap_eV": 3.06, "least_direct_gap_at": "Γ", "band_gap_with_spin_orbit_eV": null}, "structure": {"cell": {"a": 7.615, "c": 18.628}, "sites": [["La", "9d", 0.5, 0, 0.5], ["Eu", "3a", 0, 0, 0], ["Zr", "3b", 0, 0, 0.5], ["Zr", "9e", 0.5, 0, 0], ["O", "6c", 0, 0, 0.1211], ["O", "18h", 0.1384, 0.8616, 0.4442], ["O", "18h", 0.139, 0.861, 0.6938]], "relaxed_in": "r²SCAN", "starting_structure": "a guess, made by putting other elements into another crystal's structure, and relaxing or resizing it with learned potentials"}, "ground_state": {"method": "r²SCAN", "program": "dft", "energy_above_hull_meV_per_atom": 1, "band_gap_eV": 0.73, "magnetic_order": "ferromagnetic", "kind_of_order_is_decided_in_this_method": false}, "notes_on_the_results": {"notes": ["Both edges belong to the majority spin.", "The remaining notes are on the crystal's structure and ground state.", "Its Eu has a moment of about 6 μB, which marks it as trivalent, or nearly so. The real trivalent ion has no moment in its ground state, since its orbital moment, which is left out here, cancels its spin. r²SCAN also puts its one empty majority-spin 4f level at or just above the Fermi level, which closes any real gap or makes it far too narrow.", "The magnetic order is undecided, since the lowest states are too close to rank with confidence. The spins lie 7.6 Å or more apart and hardly couple, so they would be paramagnetic at all but the lowest temperatures.", "The gap depends on the order: in r²SCAN and on the same k-points, another state, with opposed spins and no net moment, has a gap that is 0.07 eV wider."]}, "run_times": {"this_property": ["HSE06 single point with band energies (22 atoms, 3×3×3 k-mesh, bands at 3 k-points, spin-polarised): 68 s on 16 vCPUs (AMD EPYC)."]}}